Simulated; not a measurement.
{"formula": "LaAlO3", "space_group": "R-3c", "property": "a dopant's or impurity's charge states, levels and formation energy", "of": {"defect": "P on O's site"}, "series": ["Guests on O's site in LaAlO3 (R-3c)", "P on O's site in different crystals"], "results": {"r²SCAN": {"method": {"name": "r²SCAN supercell at one k-point, searched from several starting structures in PBEsol, corrected for its size, and set against HSE06's band edges, with the energies of the states that are stable or nearly so from a larger supercell of 200 atoms", "program": "VASP 6.6.1 for the supercells and the alignment of the band edges, and our DFT code for the host's permittivities, gap in HSE06 and competing phases, with our own scripts for the search, the relaxations and the size correction", "known_error": "As it's run here, 23 levels of single acceptors were 0.20 eV from measured ones on average, or 48% of their mean depth, and mostly too deep. It gave no value for 1 more, which may be the harder ones. The tests of the method as it's run here weren't blind: the calculation, and our rules for which values count, were refined after results on those cases had been seen, though nothing was fitted to them. With earlier builds and no larger supercell, a blind test missed our pass mark on 15 acceptors, whose depths were 0.20 eV from measured ones on average (75% of the mean depth), and mostly too large. Formation energies were checked only for 8 interstitial 3d metals in Si, and were 0.43 eV (16%) from measured ones on average, and mostly too low.", "formation_energies": "They are VASP's, all lowered by 0.14 eV, which is our DFT code's difference from it on single points at a charge of +1, each with its own elements. That is because VASP's PAW files here are lighter. At a charge of +7 the shifted energy still lies about 0.18 eV above our DFT code's."}, "values": {"host_band_gap_in_HSE06_eV": 5.32, "stable_charges": [7, 5, 3, 1, -1], "transition_levels": [{"charges": "+7/+5", "above_valence_band_eV": 1.43, "below_conduction_band_eV": 3.89}, {"charges": "+5/+3", "above_valence_band_eV": 2.08, "below_conduction_band_eV": 3.24}, {"charges": "+3/+1", "above_valence_band_eV": 2.31, "below_conduction_band_eV": 3.01}, {"charges": "+1/-1", "above_valence_band_eV": 2.75, "below_conduction_band_eV": 2.57}], "formation_energy_with_fermi_level_at_valence_band_top_eV": {"+7": -8.85, "+6": -6.49, "+5": -5.99, "+4": -3.7, "+3": -1.83, "+2": 0.71, "+1": 2.8, "0": 5.67, "-1": 8.29}, "formation_energy_with_fermi_level_in_mid_gap_eV": 5.46, "growth_for_these_energies": {"favours_the_defect": "most", "chemical_potentials_from_elements_at_0_K_eV": {"P": -0.17, "O": -4.23}, "in_equilibrium_with": ["solid LaP₂ from the Materials Project", "solid LaP from the Materials Project", "solid Al₂O₃ from the Materials Project"]}, "capture_of_a_carrier": {"charge_before": 0, "captures": "electron", "zero_phonon_line_eV": 2.7, "relaxation_energy_eV": 0.89, "mean_phonon_energy_meV": 62, "huang_rhys_factor": 14.5, "classical_barrier_to_nonradiative_capture_eV": 0.92, "emission_peak_if_radiative_eV": 1.81, "emission_width_at_300_K_eV": 0.6}}, "bader_charges": {"method": "Bader's partition of r²SCAN's density in our DFT code, on VASP's structures and spins, in units of e. They are usually much smaller than formal charges.", "by_the_cell's_charge": {"+7": {"guest": 3.82, "nearest_neighbours": [{"element": "O", "count": 4, "mean_charge": -1.6}]}, "+5": {"guest": 2.21, "nearest_neighbours": [{"element": "O", "count": 3, "mean_charge": -1.57}]}, "+3": {"guest": 0.82, "nearest_neighbours": [{"element": "O", "count": 2, "mean_charge": -1.55}]}, "+1": {"guest": -0.62, "nearest_neighbours": [{"element": "O", "count": 1, "mean_charge": -1.48}]}, "−1": {"guest": -1.77, "nearest_neighbours": [{"element": "La", "count": 4, "mean_charge": 2.03, "in_the_perfect_crystal": 2.15}, {"element": "Al", "count": 2, "mean_charge": 2.57, "in_the_perfect_crystal": 2.6}]}}}, "second_code": {"method": "Our DFT code repeated the stable states in r²SCAN as single points on VASP's structures and spins, with its own PAW files and its own energies of the elements. It then searched each for a lower electronic state, with the spin free and the atoms held. The structures, the band edges, any change in a larger supercell and any hydrogen-like estimate are taken from the first calculation, so those aren't checked.", "levels_above_valence_band": {"(+7/+5)": {"VASP_eV": 1.43, "dft_eV": 1.47, "difference_as_percent_of_the_gap": 0.7}, "(+5/+3)": {"VASP_eV": 2.08, "dft_eV": 2.11, "difference_as_percent_of_the_gap": 0.5}, "(+3/+1)": {"VASP_eV": 2.31, "dft_eV": 2.34, "difference_as_percent_of_the_gap": 0.5}, "(+1/−1)": {"VASP_eV": 2.75, "dft_eV": 2.75, "difference_as_percent_of_the_gap": 0.2}}, "formation_energy_from_the_elements_in_mid_gap": {"VASP_eV": 9.65, "dft_eV": 9.51, "difference_as_percent": -1.4}, "search_by_charge": {"+7": "It found no state more than 0.05 eV lower.", "+5": "It found no state more than 0.05 eV lower.", "+3": "It found no state more than 0.05 eV lower.", "+1": "It found no state more than 0.05 eV lower.", "−1": "It found no state more than 0.05 eV lower."}}, "g0w0": {"method": "Our DFT code ran G₀W₀ from r²SCAN, without spin–orbit coupling, on the host's own cell, with a k-mesh of 3×3×3, and on the defect's closed shells, with the supercell's 80 sites and one k-point. A closed shell's quasiparticle gives the level with the atoms held, and our own code corrects that for the cell's size, taking its charge as a point. VASP's energy of the relaxation that follows is added where an electron leaves, and subtracted where one arrives. A level that takes several electrons at once is the mean of its steps. These levels weren't converged in the cell's size or checked against measurements, and a d or f level can depend strongly on the functional from which G₀W₀ starts.", "host's_gap_eV": 5.89, "levels": {"(+5/+3)": {"r²SCAN's_level_as_percent_of_HSE06's_gap": 39, "G₀W₀'s_level_above_its_valence_band_eV": 2.34, "as_percent_of_its_gap": 40, "steps": [{"from_charge": 5, "to_charge": 4, "G₀W₀'s_level_with_the_atoms_held_eV": 4.67, "change_in_a_larger_supercell_eV": 0.04}, {"from_charge": 3, "to_charge": 4, "G₀W₀'s_level_with_the_atoms_held_eV": 1.22, "change_in_a_larger_supercell_eV": 0.06}]}, "(+3/+1)": {"r²SCAN's_level_as_percent_of_HSE06's_gap": 43, "G₀W₀'s_level_above_its_valence_band_eV": 2.52, "as_percent_of_its_gap": 43, "steps": [{"from_charge": 3, "to_charge": 2, "G₀W₀'s_level_with_the_atoms_held_eV": 4.96, "change_in_a_larger_supercell_eV": -0.09}, {"from_charge": 1, "to_charge": 2, "G₀W₀'s_level_with_the_atoms_held_eV": 1.47, "r²SCAN's_relaxation_energy_in_the_first_supercell_eV": 0.75, "change_in_a_larger_supercell_eV": -0.03}]}, "(+1/−1)": {"r²SCAN's_level_as_percent_of_HSE06's_gap": 52, "G₀W₀'s_level_above_its_valence_band_eV": 3.0, "as_percent_of_its_gap": 51, "steps": [{"from_charge": 1, "to_charge": 0, "G₀W₀'s_level_with_the_atoms_held_eV": 5.71, "r²SCAN's_relaxation_energy_in_the_first_supercell_eV": 2.49, "change_in_a_larger_supercell_eV": 0.03}, {"from_charge": -1, "to_charge": 0, "G₀W₀'s_level_with_the_atoms_held_eV": 2.2, "r²SCAN's_relaxation_energy_in_the_first_supercell_eV": 0.78, "change_in_a_larger_supercell_eV": -0.22}]}}}}, "HSE06": {"method": {"name": "HSE06 supercell at one k-point, with the atoms relaxed from where r²SCAN left them after a search in PBEsol, and corrected for its size, with r²SCAN's changes of energy in a larger supercell of 200 atoms", "program": "Our DFT code, after the semilocal runs in VASP 6.6.1, with our own scripts for the search, the relaxations and the size correction", "known_error": "As it's run here, 22 levels of single acceptors were 0.12 eV from measured ones on average, or 29% of their mean depth. It gave no value for 2 more, which may be the harder ones. The tests of the method as it's run here weren't blind: the calculation, and our rules for which values count, were refined after results on those cases had been seen, though nothing was fitted to them."}, "values": {"host_band_gap_eV": 5.48, "stable_charges": [7, 5, 3, 1, -1], "transition_levels": [{"charges": "+7/+5", "above_valence_band_eV": 1.63, "below_conduction_band_eV": 3.85}, {"charges": "+5/+3", "above_valence_band_eV": 2.21, "below_conduction_band_eV": 3.27}, {"charges": "+3/+1", "above_valence_band_eV": 2.37, "below_conduction_band_eV": 3.11}, {"charges": "+1/-1", "above_valence_band_eV": 2.8, "below_conduction_band_eV": 2.68}]}}, "DD-RSH-CAM": {"method": {"name": "DD-RSH-CAM supercell at one k-point, with the atoms relaxed from where r²SCAN left them after a search in PBEsol, and corrected for its size, with r²SCAN's changes of energy in a larger supercell of 200 atoms", "program": "Our DFT code, after the semilocal runs in VASP 6.6.1, with our own scripts for the search, the relaxations and the size correction", "known_error": "As it's run here, 20 levels of single acceptors were 0.53 eV from measured ones on average, or 122% of their mean depth, and mostly too deep. We count that as a miss. It gave no value for 4 more, which may be the harder ones. The tests of the method as it's run here weren't blind: the calculation, and our rules for which values count, were refined after results on those cases had been seen, though nothing was fitted to them."}, "values": {"host_band_gap_eV": 6.42, "stable_charges": [7, 5, 3, 1, -1], "transition_levels": [{"charges": "+7/+5", "above_valence_band_eV": 2.46, "below_conduction_band_eV": 3.95}, {"charges": "+5/+3", "above_valence_band_eV": 3.03, "below_conduction_band_eV": 3.39}, {"charges": "+3/+1", "above_valence_band_eV": 3.14, "below_conduction_band_eV": 3.28}, {"charges": "+1/-1", "above_valence_band_eV": 3.55, "below_conduction_band_eV": 2.87}]}}}, "formation_energy_from_the_elements_in_mid_gap": {"about": "The guest comes from its element at 0 K, and any atom that it replaces returns to its own, so no compound limits their chemical potentials. The Fermi level is in the middle of HSE06's gap, and each method has its own lowest charge there. The elements have r²SCAN's structures and magnetic orders in each method, but for weak moments and moves worth under 0.05 eV, and any change that r²SCAN found in a larger supercell is added in each. Unless it's noted otherwise, the r²SCAN and rev-vdW-DF2 values are VASP's, shifted by our DFT code's difference from it on single points in r²SCAN. The HSE06 value comes from the same code and supercells as its levels, with no dispersion forces. The rev-vdW-DF2 value comes from single points in VASP on r²SCAN's structures and spins, at each charge within 0.5 eV of the lowest in r²SCAN. HSE06's and rev-vdW-DF2's formation energies haven't been checked against measurements.", "r²SCAN": {"program": "VASP, shifted towards our DFT code", "charge": 1, "energy_eV": 9.51}, "HSE06": {"program": "our DFT code", "charge": 1, "energy_eV": 9.12, "by_charge_with_fermi_level_at_valence_band_top_eV": {"+7": -6.03, "+5": -2.78, "+1": 6.38, "−1": 11.99}}, "rev-vdW-DF2": {"program": "VASP, shifted towards our DFT code", "charge": 1, "energy_eV": 9.36}}, "explaining_quantities": {"about": "These are for the first supercell, and the charges that came out stable, except those whose energy is only an estimate. Each functional relaxes from the last one's structure, and stops once it's predicted to gain under 8 meV more (16 in r²SCAN, after its first step), so distances may be a few hundredths of an Å off its own minimum, or still the last one's. One k-point can split bonds that should be equal, by as much as 6% for a soft centre in a narrow gap, and so a splitting of that size doesn't show a real distortion. A guest's move off its site may be false too. Orbitals are Kohn–Sham ones at the supercell's one k-point, which misses the band edges, and count from that functional's own valence-band top with no correction for the cell's charge, so they aren't transition levels. The nearest atoms needn't all be bonded.", "host_band_edges_on_r²SCAN's_structure_with_the_mean_potentials_aligned": {"r²SCAN": {"valence_band_top_eV": 0.0, "conduction_band_bottom_eV": 4.39}, "HSE06": {"valence_band_top_eV": -0.78, "conduction_band_bottom_eV": 4.54}}, "host_static_permittivity_in_r²SCAN_principal_values": [26.1, 26.1, 29.2], "r²SCAN": {"moments_and_shares": "within VASP's atomic spheres", "nearest_atoms_of_the_replaced_atom_Å": {"Al": [1.9, 1.9]}, "by_charge": {"+7": {"nearest_atoms_Å": {"O": [1.55, 1.55]}, "guest_off_its_site_Å": 1.17, "the_cell's_moment_μB": 0, "highest_filled_orbital": {"eV": -0.19, "percent_on_the_guest": 0}, "lowest_empty_orbital": {"eV": 4.14, "percent_on_the_guest": 3}}, "+5": {"nearest_atoms_Å": {"O": [1.61, 1.61]}, "guest_off_its_site_Å": 0.79, "largest_move_of_a_host_atom_Å": 0.87, "the_cell's_moment_μB": 0, "highest_filled_orbital": {"eV": -0.23, "percent_on_the_guest": 0}, "lowest_empty_orbital": {"eV": 3.57, "percent_on_the_guest": 20}}, "+3": {"guest_off_its_site_Å": 0.61, "largest_move_of_a_host_atom_Å": 0.65, "the_cell's_moment_μB": 0, "highest_filled_orbital": {"eV": 1.36, "percent_on_the_guest": 37}, "lowest_empty_orbital": {"eV": 3.69, "percent_on_the_guest": 22}}, "+1": {"nearest_atoms_Å": {"O": [1.77], "Al": [2.17]}, "guest_off_its_site_Å": 0.18, "largest_move_of_a_host_atom_Å": 0.75, "the_cell's_moment_μB": 0, "highest_filled_orbital": {"eV": 1.38, "percent_on_the_guest": 37}, "lowest_empty_orbital": {"eV": 4.11, "percent_on_the_guest": 19}}, "-1": {"nearest_atoms_Å": {"Al": [2.16, 2.17], "La": [2.66]}, "guest_off_its_site_Å": 0.04, "largest_move_of_a_host_atom_Å": 0.27, "the_cell's_moment_μB": 0, "highest_filled_orbital": {"eV": 1.82, "percent_on_the_guest": 37}, "lowest_empty_orbital": {"eV": 4.76, "percent_on_the_guest": 0}}}}, "HSE06": {"moments_and_shares": "Hirshfeld's and Voronoi's, in our DFT code", "nearest_atoms_of_the_replaced_atom_Å": {"Al": [1.9, 1.91]}, "by_charge": {"+7": {"nearest_atoms_Å": {"O": [1.55, 1.55]}, "guest_off_its_site_Å": 1.17, "largest_move_of_a_host_atom_Å": 1.6, "the_cell's_moment_μB": 0, "highest_filled_orbital": {"eV": -0.19, "percent_on_the_guest": 0}, "lowest_empty_orbital": {"eV": 5.36, "percent_on_the_guest": 3}}, "+5": {"nearest_atoms_Å": {"O": [1.6, 1.6]}, "guest_off_its_site_Å": 0.8, "largest_move_of_a_host_atom_Å": 0.89, "the_cell's_moment_μB": 0, "highest_filled_orbital": {"eV": -0.21, "percent_on_the_guest": 9}, "lowest_empty_orbital": {"eV": 4.78, "percent_on_the_guest": 30}}, "+3": {"guest_off_its_site_Å": 0.6, "largest_move_of_a_host_atom_Å": 0.66, "the_cell's_moment_μB": 0, "highest_filled_orbital": {"eV": 1.7, "percent_on_the_guest": 45}, "lowest_empty_orbital": {"eV": 4.86, "percent_on_the_guest": 32}}, "+1": {"nearest_atoms_Å": {"O": [1.76], "Al": [2.18]}, "guest_off_its_site_Å": 0.18, "largest_move_of_a_host_atom_Å": 0.77, "the_cell's_moment_μB": 0, "highest_filled_orbital": {"eV": 1.71, "percent_on_the_guest": 48}, "lowest_empty_orbital": {"eV": 5.38, "percent_on_the_guest": 29}}, "-1": {"nearest_atoms_Å": {"Al": [2.17, 2.17], "La": [2.65]}, "guest_off_its_site_Å": 0.03, "largest_move_of_a_host_atom_Å": 0.27, "the_cell's_moment_μB": 0, "highest_filled_orbital": {"eV": 2.15, "percent_on_the_guest": 50}, "lowest_empty_orbital": {"eV": 5.87, "percent_on_the_guest": 4}}}}, "DD-RSH-CAM": {"moments_and_shares": "Hirshfeld's and Voronoi's, in our DFT code", "nearest_atoms_of_the_replaced_atom_Å": {"Al": [1.9, 1.91]}, "by_charge": {"+7": {"guest_off_its_site_Å": 1.16, "largest_move_of_a_host_atom_Å": 1.6, "the_cell's_moment_μB": 0, "highest_filled_orbital": {"eV": -0.2, "percent_on_the_guest": 0}, "lowest_empty_orbital": {"eV": 6.42, "percent_on_the_guest": 2}}, "+5": {"guest_off_its_site_Å": 0.78, "largest_move_of_a_host_atom_Å": 0.91, "the_cell's_moment_μB": 0, "highest_filled_orbital": {"eV": -0.03, "percent_on_the_guest": 28}, "lowest_empty_orbital": {"eV": 6.03, "percent_on_the_guest": 29}}, "+3": {"guest_off_its_site_Å": 0.55, "largest_move_of_a_host_atom_Å": 0.71, "the_cell's_moment_μB": 0, "highest_filled_orbital": {"eV": 2.11, "percent_on_the_guest": 47}, "lowest_empty_orbital": {"eV": 6.11, "percent_on_the_guest": 32}}, "+1": {"nearest_atoms_Å": {"O": [1.74], "Al": [2.19]}, "guest_off_its_site_Å": 0.17, "largest_move_of_a_host_atom_Å": 0.8, "the_cell's_moment_μB": 0, "highest_filled_orbital": {"percent_on_the_guest": 50}, "lowest_empty_orbital": {"eV": 6.57, "percent_on_the_guest": 24}}, "-1": {"nearest_atoms_Å": {"Al": [2.17, 2.17], "La": [2.67]}, "guest_off_its_site_Å": 0.03, "largest_move_of_a_host_atom_Å": 0.27, "the_cell's_moment_μB": 0, "highest_filled_orbital": {"eV": 2.46, "percent_on_the_guest": 53}, "lowest_empty_orbital": {"eV": 6.91, "percent_on_the_guest": 4}}}}}, "structure": {"host": {"relaxed_in": "r²SCAN", "relaxed_by": "our DFT code", "cell": {"a": 5.369, "c": 13.111}, "sites": [["La", "6a", 0, 0, 0.25], ["Al", "6b", 0, 0, 0], ["O", "18e", 0.47, 0, 0.25]], "starting_structure": "a measured one from the Crystallography Open Database"}, "defect_in_r²SCAN": {"supercell_vectors_Å": [[-5.369, 3.1, 8.74], [-5.369, -3.1, -8.74], [0.0, -6.199, 8.74]], "the_16_nearest_atoms_from_the_guest_by_charge_Å": {"+7": [["O", 0.84, 0.79, 1.0], ["O", 0.35, -1.49, -0.02], ["O", 0.03, 0.19, -1.54], ["O", -1.37, 0.58, 0.45], ["Al", -1.09, -1.3, -1.88], ["Al", -0.81, 2.38, 0.36], ["La", 2.52, 0.62, -0.79], ["La", -1.02, -1.51, 2.01], ["O", 0.5, 2.82, -0.69], ["O", -2.2, -1.85, -0.68], ["O", 2.22, -1.29, 1.81], ["Al", 2.04, 0.31, 2.69], ["Al", 2.02, -2.67, 0.62], ["O", -2.06, -0.43, -3.0], ["O", -2.23, 2.89, -0.48], ["La", -0.83, 2.13, -2.89]], "+5": [["O", 0.68, 1.39, 0.31], ["O", 0.52, -0.37, -1.48], ["O", 0.57, -1.4, 0.56], ["Al", -0.82, -1.93, -0.81], ["Al", -0.57, 1.69, 1.78], ["La", -0.63, 1.81, -2.0], ["La", 2.72, -0.03, 0.6], ["O", 0.72, 0.64, 2.67], ["O", -2.0, -1.05, -1.75], ["O", -1.71, 2.48, 0.52], ["O", -1.79, -2.65, 0.42], ["La", -0.54, -1.58, 2.82], ["La", -3.24, 0.01, 0.47], ["O", 2.41, 1.63, -1.79], ["O", -1.91, 0.93, 2.68], ["O", -0.11, -3.15, -1.74]], "+3": [["O", 0.88, 1.39, 0.28], ["O", 0.87, -0.71, -1.25], ["Al", -0.26, -2.21, -0.76], ["Al", -0.27, 1.49, 1.82], ["La", -0.26, 1.51, -2.08], ["O", -1.59, -1.29, -1.75], ["O", -1.55, 2.18, 0.61], ["La", 2.75, -0.36, 0.51], ["O", 1.13, -2.68, 0.38], ["O", 1.07, 0.53, 2.69], ["La", -2.95, -0.25, 0.39], ["La", -0.16, -1.85, 2.63], ["O", -1.56, 0.71, 2.77], ["O", -1.51, -2.9, 0.31], ["O", -2.72, 1.26, -1.74], ["O", 2.64, 1.36, -1.89]], "+1": [["O", 1.01, -0.37, -1.41], ["Al", -0.12, -1.89, -1.05], ["Al", 0.1, 1.83, 1.3], ["O", 1.41, 2.35, 0.05], ["O", -1.41, -1.01, -2.16], ["La", 0.02, 1.79, -2.12], ["O", 1.29, -2.46, 0.11], ["La", -2.8, 0.03, 0.08], ["La", 2.82, 0.12, 0.21], ["La", 0.07, -1.59, 2.36], ["O", -1.27, 1.0, 2.38], ["O", -1.28, 2.6, 0.24], ["O", 1.41, 0.95, 2.36], ["O", -1.38, -2.7, -0.09], ["O", -2.43, -1.43, 2.14], ["O", -2.46, 1.58, -2.03]], "-1": [["Al", 0.21, -1.75, -1.26], ["Al", 0.2, 1.77, 1.23], ["La", -2.66, 0.01, -0.01], ["La", 0.22, -1.57, 2.23], ["La", 0.22, 1.57, -2.24], ["O", 1.48, -0.74, -2.3], ["O", 1.48, 0.78, 2.29], ["La", 2.84, 0.01, -0.01], ["O", 1.65, -2.33, -0.12], ["O", 1.64, 2.34, 0.09], ["O", -1.21, -1.09, -2.37], ["O", -1.08, -2.66, -0.16], ["O", -1.21, 1.12, 2.35], ["O", -1.08, 2.66, 0.13], ["O", -2.26, -1.47, 2.08], ["O", -2.26, 1.5, -2.11]]}}}, "notes": {"on all the methods": ["Charges from +7 to −1 were calculated, in a supercell of 80 atoms whose images lie 10.7 Å apart. There, at one mean-value k-point, away from Γ, VASP relaxed 157 defect structures with PBEsol, and then, with r²SCAN, the best at each charge that the defect held. A relaxation stops, often at its first step in the second functional, once it is predicted to gain under 4 meV more in the first or 8 meV in the second (16 after its first step), and that gain is counted. One that runs out of steps may have up to 50 meV left. The size correction (after Kumagai and Oba) uses a static permittivity of 26 to 29 by axis. Of the structures in PBEsol, 80 began from random distortions, at charges of +7, +5, +4, +3, +2, +1, 0 and −1, and ten of these came to no usable end. Where PBEsol left other forms near the best there, the lowest few were relaxed in r²SCAN too. Last, 21 in PBEsol began from the best structure of a nearby charge, which led to a lower state at a charge of +7. That stage, with its finds carried to nearby charges, lowered the first supercell's own state by 0.54 eV at +7 and 0.13 eV at +5. Since the first supercell's size can decide between close structures, three more of them, at charges of +3 and −1, were relaxed in r²SCAN in a larger one too. No clearly lower state came of that.", "Only the nearest neighbours are listed, so longer bonds may be left out.", "Every value leaves out spin–orbit coupling, which in r²SCAN hardly changes the host's gap.", "The host was relaxed with its symmetry kept. On a coarser k-mesh that both codes took, VASP's gap with the supercell's PAW files differs from our DFT code's in HSE06 by +0.005 eV (+0.1%), and in DD-RSH-CAM by +0.012 eV (+0.2%).", "DD-RSH-CAM's share of exact exchange comes from the electronic permittivity in r²SCAN, and wasn't made self-consistent.", "The search can still miss a lower structure. In 91 settled defects of a random sample, twelve further random starting structures at each charge that they held lowered the least energy at some Fermi level by over 0.1 eV in 11, in r²SCAN's first supercell. The median of those falls was 0.4 eV (17% of the gap), and the largest 1.9 eV. Counting unstable charges too, 27 of 424 states fell by over 0.1 eV. This record's values include no such further random structures.", "At a charge of +5, the search's last stage replaced its earlier state, for a gain of under 0.5 eV. That earlier state could still be the lower in a larger supercell or a hybrid.", "To scale any error here, 0.1 eV is 1.9% of this crystal's gap in HSE06. The tests and other runs of ours that the methods' notes cite mostly used earlier builds of the programs."], "on r²SCAN": ["Aligned by the mean electrostatic potential, HSE06's valence-band top lies 0.78 eV below r²SCAN's, and its conduction-band bottom 0.14 eV above r²SCAN's, whose gap is 4.39 eV with the supercell's settings. Unless it is said below, a deep level stays put while those edges move, so its depth changes by that edge's shift.", "With r²SCAN, VASP also relaxed the states that are stable or nearly so in a larger supercell, of 200 atoms whose images lie 14.2 Å apart, and corrected them likewise. That changed their energies by −0.37 eV at +7, −0.35 eV at +6, −0.10 eV at +5, −0.06 eV at +4, −0.01 eV at +3, −0.10 eV at +2, −0.13 eV at +1, −0.10 eV at 0 and −0.32 eV at −1. The results include those changes, while the structures are the first cell's. Any other charge takes the change of the nearest one that was repeated. Counting from the valence-band top, the first cell alone gave (+7/+5) at 1.30 eV; (+5/+3) at 2.03 eV; (+3/+1) at 2.37 eV; (+1/−1) at 2.84 eV. A still larger cell might move (+7/+5) and the formation energy by up to as much again, either way.", "The level (+7/+5) takes more than one electron at once (negative U), and there the charge +6 lies 0.93 eV higher. The level (+5/+3) takes more than one electron at once (negative U), and there the charge +4 lies 0.21 eV higher. The level (+3/+1) takes more than one electron at once (negative U), and there the charge +2 lies 0.22 eV higher. The level (+1/−1) takes more than one electron at once (negative U), and there the charge 0 lies 0.13 eV higher.", "At a charge of −1, it has 2 Al at 2.17 Å and 4 La at 2.66 to 2.84 Å, where O had 2 Al at 1.90 Å and 4 La at 2.52 to 2.85 Å. At a charge of +1, it has 1 O at 1.77 Å and 2 La at 2.78 to 2.84 Å, where O had 2 Al at 1.90 Å and 3 La at 2.52 to 2.68 Å (of which 1 La is now 2.80 Å away and 2 Al are now 2.17 to 2.25 Å away), and one O atom has moved 0.7 Å towards the defect's site. At a charge of +7, it has 4 O at 1.54 Å and 1 La at 2.71 Å, where O had 2 Al at 1.90 Å and 3 La at 2.52 to 2.68 Å (of which 2 La are now 3.69 Å away and 2 Al are now 2.54 Å away), and lies 1.2 Å off the site, and 2 O atoms have moved 1.4 to 1.6 Å towards the defect's site.", "At a charge of 0 the defect can capture an electron from the conduction-band bottom, which frees 2.70 eV. The atoms then move, by 1.9 amu^½ Å in mass-weighted distance, and give 0.89 eV to phonons, so the emission peaks at 1.81 eV. That relaxation includes its change of +0.04 eV from the first supercell to the larger one in r²SCAN, since that cell changed the two charges' energies unequally. Of the first supercell's 0.85 eV, 0.35 eV is the correction for the cell's size, mostly for the ions' polarisation beyond it. The motion and its forces are only those within the cell. By the forces that set off that motion, the phonons' mean energy is 62 meV, and so the Huang–Rhys factor is 14. That makes the band 0.55 eV wide at half its height in the cold, and 0.60 eV at 300 K. The two states' parabolas cross 0.92 eV up, which is the classical barrier to capture without light. Any error in HSE06's gap passes into these energies. This capture is at the level (0/−1), 2.61 eV above the valence-band top and 2.70 eV below the conduction-band bottom. That isn't among the levels above, since the state at a charge of 0 misses being stable by 0.13 eV where it comes nearest. In that state, with one unpaired electron and 45% of the atoms' spin on one P, it has 2 Al at 2.19 Å and 4 La at 2.70 to 2.90 Å, where O had 2 Al at 1.90 Å and 4 La at 2.52 to 2.85 Å. Stiff modes rule the phonons' mean energy, so the Huang–Rhys factor is a lower bound. In our tests of an earlier version of this method in GaN, emission peaks were 0.15 to 0.9 eV too low, or 4 to 26% of its gap.", "Much of the conduction-band bottom lies on La, whose 4f levels r²SCAN misplaces, so the defect's levels are less sure than usual. At a charge of +7 the correction for the cell's size is 4.5 eV. It takes the charge as a point, and hasn't been tested here at so high a charge, so what rests on that state is less sure than usual.", "O₂ is taken as no richer than at 1000 K and 1 bar, and all else is at 0 K. With the Fermi level less than 1.26 eV above the valence-band top its energy is below zero, so it would form until it had pushed the Fermi level back.", "The size correction reaches 4.5 eV in the first supercell, so the energy at a charge of +7, +6, +5 and +4 is less sure. HSE06 often makes so wide a gap too narrow, by a few tenths of an eV or, in the widest, by over 2 eV, so levels may lie further from one edge or both than is given, and one just inside the true gap may be missed. The edges' error also passes into the formation energies of charged states, and of those with a shallow or localised carrier.", "The chemical potentials rest on energies at 0 K in r²SCAN, by our DFT code, of the elements, the host and any competing phases, each relaxed within its symmetry and searched for lower magnetic states in small cells. Those phases were picked from lists of known and predicted crystals by earlier calculations and learned potentials' estimates, so one may have been missed. Unmeasured cells that seem to be only the host with a little of the guest weren't counted."], "on HSE06": ["Our DFT code then relaxed the perfect cell and nine of the defect's structures in HSE06, on the same lattice. The perfect cell's atoms moved by up to 0.03 Å, which gained 0.03 eV, and the defect's structures were given the same moves beforehand. The valence-band top and the gap of 5.48 eV are HSE06's by our DFT code for the crystal's own cell, whose atoms were relaxed likewise, but on a k-mesh and with its symmetry kept. That widened the gap by 0.16 eV.", "At each structure's end our DFT code searched for a lower electronic state, with the net spin free. The atoms were held in that search, so it can miss a state that is lower only once they have moved. For the states that count it found none more than 0.03 eV lower.", "With r²SCAN, VASP also relaxed the states that are stable or nearly so in a larger supercell, of 200 atoms whose images lie 14.2 Å apart, and corrected them likewise. That changed their energies by −0.37 eV at +7, −0.35 eV at +6, −0.10 eV at +5, −0.06 eV at +4, −0.01 eV at +3, −0.10 eV at +2, −0.13 eV at +1, −0.10 eV at 0 and −0.32 eV at −1. HSE06 wasn't run in that cell, and its energies at those charges are given the same changes. A still larger cell might move a level by up to as much again, either way. Any other charge takes the change of the nearest one that was repeated.", "As the Fermi level rises through the gap, the defect's charge goes from +7 to +5, then +3, then +1, then −1. (+7/+5) lies 1.63 eV above the valence-band top and 3.85 eV below the conduction-band bottom. It takes more than one electron at once (negative U), and there the charge +6 lies 1.08 eV higher. (+5/+3) lies 2.21 eV above the valence-band top and 3.27 eV below the conduction-band bottom. It takes more than one electron at once (negative U), and there the charge +4 lies 0.34 eV higher. (+3/+1) lies 2.37 eV above the valence-band top and 3.11 eV below the conduction-band bottom. It takes more than one electron at once (negative U), and there the charge +2 lies 0.35 eV higher. (+1/−1) lies 2.80 eV above the valence-band top and 2.68 eV below the conduction-band bottom. It takes more than one electron at once (negative U), and there the charge 0 lies 0.31 eV higher.", "Counting from the valence-band top, the study from r²SCAN's energies, in HSE06's gap of 5.32 eV on r²SCAN's structure, has (+7/+5) at 1.43 eV; (+5/+3) at 2.08 eV; (+3/+1) at 2.31 eV; (+1/−1) at 2.75 eV.", "At a charge of −1, it has 2 Al at 2.17 Å and 4 La at 2.65 to 2.85 Å, where O had 2 Al at 1.91 Å and 4 La at 2.49 to 2.87 Å. At a charge of +1, it has 1 O at 1.76 Å and 2 La at 2.78 to 2.84 Å, where O had 2 Al at 1.91 Å and 3 La at 2.49 to 2.69 Å (of which 1 La is now 2.80 Å away and 2 Al are now 2.18 to 2.24 Å away), and one O atom has moved 0.8 Å towards the defect's site. At a charge of +7, it has 4 O at 1.54 Å and 1 La at 2.72 Å, where O had 2 Al at 1.91 Å and 3 La at 2.49 to 2.69 Å (of which 2 La are now 3.68 Å away and 2 Al are now 2.54 Å away), and lies 1.2 Å off the site, and 2 O atoms have moved 1.4 to 1.6 Å towards the defect's site.", "The defect's own relaxation in HSE06 gained 0.07 eV at +7, 0.07 eV at +6, 0.06 eV at +5, 0.04 eV at +4, 0.03 eV at +3, 0.03 eV at +2, 0.03 eV at +1, 0.02 eV at 0 and 0.01 eV at −1.", "The following capture's numbers are only for information, and aren't settled, since one of its two states isn't counted as stable. At a charge of 0 the defect can capture an electron from the conduction-band bottom, which frees 2.98 eV. The atoms then move, by 1.9 amu^½ Å in mass-weighted distance, and give 0.96 eV to phonons, so the emission peaks at 2.02 eV. That relaxation includes its change of +0.04 eV from the first supercell to the larger one in r²SCAN, since that cell changed the two charges' energies unequally. Of the first supercell's 0.92 eV, 0.38 eV is the correction for the cell's size, mostly for the ions' polarisation beyond it. The motion and its forces are only those within the cell. By the forces that set off that motion, the phonons' mean energy is 63 meV, and so the Huang–Rhys factor is 15. That makes the band 0.58 eV wide at half its height in the cold, and 0.63 eV at 300 K. The two states' parabolas cross 1.1 eV up, which is the classical barrier to capture without light. Any error in HSE06's gap passes into these energies. This capture is at the level (0/−1), 2.50 eV above the valence-band top and 2.98 eV below the conduction-band bottom. That isn't among the levels above, since the state at a charge of 0 misses being stable by 0.31 eV where it comes nearest. In that state, with one unpaired electron and 46% of the atoms' spin on one P, it has 2 Al at 2.20 Å, 1 O at 2.67 Å and 4 La at 2.70 to 2.90 Å, where O had 2 Al at 1.91 Å, 4 La at 2.49 to 2.87 Å and 1 O at 2.69 Å.", "Much of the conduction-band bottom lies on La, whose 4f levels r²SCAN misplaces, so the defect's levels are less sure than usual. At a charge of +7 the correction for the cell's size is 3.3 eV. It takes the charge as a point, and hasn't been tested here at so high a charge, so what rests on that state is less sure than usual.", "HSE06 often makes so wide a gap too narrow, by a few tenths of an eV or, in the widest, by over 2 eV, so levels may lie further from one edge or both than is given, and one just inside the true gap may be missed."], "on DD-RSH-CAM": ["Our DFT code then relaxed the perfect cell and nine of the defect's structures in DD-RSH-CAM, on the same lattice. The perfect cell's atoms moved by up to 0.02 Å, which gained 0.02 eV, and the defect's structures were given the same moves beforehand. The valence-band top and the gap of 6.42 eV are DD-RSH-CAM's by our DFT code for the crystal's own cell, whose atoms were relaxed likewise, but on a k-mesh and with its symmetry kept. That widened the gap by 0.10 eV. DD-RSH-CAM's share of exact exchange falls from 100% at short range to 23% at long range, which is the inverse of the crystal's electronic permittivity, and is half way between at 0.3 Å.", "At each structure's end our DFT code searched for a lower electronic state, with the net spin free. The atoms were held in that search, so it can miss a state that is lower only once they have moved. For the states that count it found none more than 0.03 eV lower.", "With r²SCAN, VASP also relaxed the states that are stable or nearly so in a larger supercell, of 200 atoms whose images lie 14.2 Å apart, and corrected them likewise. That changed their energies by −0.37 eV at +7, −0.35 eV at +6, −0.10 eV at +5, −0.06 eV at +4, −0.01 eV at +3, −0.10 eV at +2, −0.13 eV at +1, −0.10 eV at 0 and −0.32 eV at −1. DD-RSH-CAM wasn't run in that cell, and its energies at those charges are given the same changes. A still larger cell might move a level by up to as much again, either way. Any other charge takes the change of the nearest one that was repeated.", "As the Fermi level rises through the gap, the defect's charge goes from +7 to +5, then +3, then +1, then −1. (+7/+5) lies 2.46 eV above the valence-band top and 3.95 eV below the conduction-band bottom. It takes more than one electron at once (negative U), and there the charge +6 lies 1.09 eV higher. (+5/+3) lies 3.03 eV above the valence-band top and 3.39 eV below the conduction-band bottom. It takes more than one electron at once (negative U), and there the charge +4 lies 0.40 eV higher. (+3/+1) lies 3.14 eV above the valence-band top and 3.28 eV below the conduction-band bottom. It takes more than one electron at once (negative U), and there the charge +2 lies 0.43 eV higher. (+1/−1) lies 3.55 eV above the valence-band top and 2.87 eV below the conduction-band bottom. It takes more than one electron at once (negative U), and there the charge 0 lies 0.35 eV higher.", "Counting from the valence-band top, the study from r²SCAN's energies, in HSE06's gap of 5.3 eV, has (+7/+5) at 1.43 eV; (+5/+3) at 2.08 eV; (+3/+1) at 2.31 eV; (+1/−1) at 2.75 eV. That puts (+7/+5) 3.89 eV, (+5/+3) 3.24 eV, (+3/+1) 3.01 eV and (+1/−1) 2.57 eV below HSE06's conduction-band bottom.", "At a charge of −1, it has 2 Al at 2.17 Å and 4 La at 2.67 to 2.84 Å, where O had 2 Al at 1.90 Å and 4 La at 2.51 to 2.86 Å. At a charge of +1, it has 1 O at 1.74 Å and 2 La at 2.79 to 2.84 Å, where O had 2 Al at 1.90 Å and 3 La at 2.51 to 2.69 Å (of which 1 La is now 2.81 Å away and 2 Al are now 2.19 to 2.25 Å away), and one O atom has moved 0.8 Å towards the defect's site. At a charge of +7, it has 4 O at 1.52 Å and 1 La at 2.73 Å, where O had 2 Al at 1.90 Å and 3 La at 2.51 to 2.69 Å (of which 2 La are now 3.67 Å away and 2 Al are now 2.54 Å away), and lies 1.2 Å off the site, and 2 O atoms have moved 1.4 to 1.6 Å towards the defect's site.", "The defect's own relaxation in DD-RSH-CAM gained 0.09 eV at +7, 0.10 eV at +6, 0.09 eV at +5, 0.10 eV at +4, 0.07 eV at +3, 0.06 eV at +2, 0.05 eV at +1, 0.02 eV at 0 and 0.02 eV at −1.", "The following capture's numbers are only for information, and aren't settled, since one of its two states isn't counted as stable. At a charge of 0 the defect can capture an electron from the conduction-band bottom, which frees 3.22 eV. The atoms then move, by 2.0 amu^½ Å in mass-weighted distance, and give 0.97 eV to phonons, so the emission peaks at 2.25 eV. That relaxation includes its change of +0.04 eV from the first supercell to the larger one in r²SCAN, since that cell changed the two charges' energies unequally. Of the first supercell's 0.93 eV, 0.38 eV is the correction for the cell's size, mostly for the ions' polarisation beyond it. The motion and its forces are only those within the cell. By the forces that set off that motion, the phonons' mean energy is 64 meV, and so the Huang–Rhys factor is 15. That makes the band 0.59 eV wide at half its height in the cold, and 0.64 eV at 300 K. The two states' parabolas cross 1.3 eV up, which is the classical barrier to capture without light. Any error in DD-RSH-CAM's gap passes into these energies. This capture is at the level (0/−1), 3.19 eV above the valence-band top and 3.22 eV below the conduction-band bottom. That isn't among the levels above, since the state at a charge of 0 misses being stable by 0.35 eV where it comes nearest. In that state, with one unpaired electron and 48% of the atoms' spin on one P, it has 2 Al at 2.20 Å and 4 La at 2.71 to 2.90 Å, where O had 2 Al at 1.90 Å and 4 La at 2.51 to 2.86 Å.", "Much of the conduction-band bottom lies on La, whose 4f levels r²SCAN misplaces, so the defect's levels are less sure than usual. At a charge of +7 the correction for the cell's size is 3.3 eV. It takes the charge as a point, and hasn't been tested here at so high a charge, so what rests on that state is less sure than usual.", "In our tests on oxides of Zn, Cd or main-group metals, DD-RSH-CAM's gap was usually wider than the measured one, in nine of them by 0.7 eV on average. So this gap may be too wide, and levels may lie nearer one edge or both than is given."]}, "run_times": ["HSE06 single point, with a search for lower states, in our DFT code, 2 runs (80 atoms): 240 to 332 s each on 8 vCPUs (AMD EPYC, Intel Xeon).", "HSE06 relaxation, with a search for lower states, in our DFT code, 10 runs (80 atoms): 300 to 4,291 s each on 8 vCPUs (AMD EPYC, Intel Xeon).", "HSE06 band edges of the host in our DFT code (10 atoms): 9 s on 16 vCPUs (AMD EPYC).", "HSE06 relaxation of the host's own cell in our DFT code (10 atoms): 35 s on 8 vCPUs (Intel Xeon).", "HSE06 band edges of the host in our DFT code (10 atoms): 36 s on 8 vCPUs (Intel Xeon).", "DD-RSH-CAM single point, with a search for lower states, in our DFT code, 2 runs (80 atoms): 349 to 841 s each on 8 vCPUs (AMD EPYC, Intel Xeon).", "DD-RSH-CAM relaxation, with a search for lower states, in our DFT code, 10 runs (80 atoms): 354 to 5,505 s each on 8 vCPUs (AMD EPYC, Intel Xeon).", "DD-RSH-CAM band edges of the host in our DFT code (10 atoms): 19 s on 16 vCPUs (AMD EPYC).", "DD-RSH-CAM relaxation of the host's own cell in our DFT code (10 atoms): 54 s on 8 vCPUs (Intel Xeon).", "DD-RSH-CAM band edges of the host in our DFT code (10 atoms): 38 s on 8 vCPUs (AMD EPYC).", "HSE06 single point of a reference in our DFT code, 2 runs (2 to 4 atoms): 10 to 20 s each on 8 vCPUs (AMD EPYC).", "r²SCAN single point, with a search for lower states, in our DFT code, 6 runs (80 atoms): 42 to 226 s each on 8 vCPUs (AMD EPYC, Intel Xeon).", "r²SCAN single point of a reference in our DFT code, 2 runs (2 to 4 atoms): 3 to 9 s each on 8 vCPUs (AMD EPYC).", "G₀W₀ of the host in our DFT code (10 atoms): 23 s on 16 vCPUs (Intel Xeon).", "G₀W₀ of a doped supercell in our DFT code, 4 runs (80 atoms): 85 to 144 s each on 16 vCPUs (AMD EPYC, Intel Xeon)."]}